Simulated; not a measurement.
{"formula": "Ca3Y2Pt4", "space_group": "P2_1/c", "property": "relaxed structure and formation energy", "method": {"name": "r²SCAN", "program": "our DFT code", "known_error": "On alloys and other crystals with few anions or none in our tests, it missed measured formation enthalpies by 0.05 eV per atom and volumes by 1.5% on average. Its competing phases and elements may have used any of our builds. Put on one zero, their energies agreed within 0.13 meV per atom in nine of ten, but about one magnetic run in fifty ended in another state."}, "notes": ["A learned potential took the relaxation's first steps, and DFT finished it. No distortion of lower symmetry was looked for, except any that an order of spins or orbitals brings, so the crystal may be unstable against one.", "The values with spin–orbit coupling rest on a further run, with no atom moved. All the others leave it out. In our tests on six compounds, our DFT code and VASP differed by 0.01 eV per atom on average in the coupling's effect on the formation energy.", "The hull is built from a list of measured and predicted phases of these elements, in the same method. Most of those were relaxed by a learned potential and then loosely by DFT, which in a few left the potential's cell as it was.", "In our tests the cohesive energies of 22 transition metals missed by 0.4 eV per atom on average, and a compound carries its elements' errors in proportion.", "The states at the Fermi level are averaged over about 0.1 eV.", "A label such as Ca1 counts that element's sites, in the structure's order.", "The formation energy is relative to fcc Ca, hcp Y (ferromagnetic in r²SCAN, unlike the real metal; the moments lower that metal by about 40 meV per Y atom) and fcc Pt.", "Our list of phases has no other structure of this formula, so none was compared."], "values": {"formation_energy_eV_per_atom": -1.059, "energy_above_hull_meV_per_atom": 48, "cohesive_energy_eV_per_atom": 5.19, "band_gap_eV": 0.0, "states_at_fermi_level_per_eV_per_atom": 0.44, "unenhanced_sommerfeld_coefficient_mJ_per_K2_per_mol_of_atoms": 1.04, "density_g_per_cm3": 8.63, "volume_Å3_per_atom": 23.05, "magnetic_order": "none", "formation_energy_with_spin_orbit_eV_per_atom": -1.014, "band_gap_with_spin_orbit_eV": 0.0, "states_at_fermi_level_with_spin_orbit_per_eV_per_atom": 0.49, "dimensions_of_bonding": 3, "is_polar": false, "nearest_neighbours_Å": {"Pt–Pt": 2.74, "Ca–Pt": 2.86, "Y–Pt": 2.91}, "neighbours": {"Ca1": "6 Pt (2 at 2.97, 2 at 2.99 and 2 at 3.19 Å), 4 Ca (2 at 3.32 and 2 at 3.34 Å) and 4 Y (2 at 3.61 and 2 at 3.63 Å)", "Ca2": "6 Pt at 2.86 to 3.05 Å, 2 Ca at 3.32 and 3.34 Å and 1 Y at 3.57 Å", "Y": "7 Pt (6 at 2.91 to 3.21 and 1 at 3.66 Å) and 3 Ca (1 at 3.57, 1 at 3.61 and 1 at 3.63 Å)", "Pt1": "1 Pt at 2.74 Å, 3 Y (1 at 2.91, 1 at 2.93 and 1 at 3.66 Å) and 5 Ca at 2.92 to 3.01 Å", "Pt2": "1 Pt at 2.86 Å, 4 Ca at 2.86 to 3.19 Å and 4 Y at 2.93 to 3.21 Å"}, "shortest_distances_of_other_pairs_Å": {"Y–Y": 3.74}, "lowest_mixture_of_other_formulas": [{"formula": "Ca3Pt2", "space_group": "R-3", "share_of_atoms": 0.556, "formation_energy_eV_per_atom": -0.911, "structure_is_from": "the Materials Project"}, {"formula": "YPt", "space_group": "Pnma", "share_of_atoms": 0.444, "formation_energy_eV_per_atom": -1.351, "structure_is_from": "the Materials Project"}], "energy_above_that_mixture_meV_per_atom": 48}, "structure": {"cell": {"a": 7.78, "b": 7.79, "c": 7.214, "beta": 108.42}, "sites": [["Ca", "2a", 0, 0, 0], ["Ca", "4e", 0.2488, 0.1791, 0.7546], ["Y", "4e", 0.3169, 0.6858, 0.9358], ["Pt", "4e", 0.0406, 0.6357, 0.1277], ["Pt", "4e", 0.4304, 0.0262, 0.1589]], "relaxed_in": "r²SCAN", "before_relaxation": {"source": "a calculated one from the Alexandria database", "space_group": "P2_1/c", "cell": {"a": 7.835, "b": 7.841, "c": 7.251, "beta": 108.68}, "sites": [["Ca", "2a", 0, 0, 0], ["Ca", "4e", 0.2487, 0.1784, 0.7549], ["Y", "4e", 0.3176, 0.6858, 0.9378], ["Pt", "4e", 0.0413, 0.637, 0.1291], ["Pt", "4e", 0.4304, 0.0267, 0.1606]]}}, "notes_on_the_results": {"notes": ["No lower state came from starting with parallel spins."]}, "run_times": {"relaxation_and_ground_state": ["The learned potential PET-MAD, first guess at the structure, which DFT may not use (18 atoms): 12 s on 4 vCPUs (AMD EPYC).", "Our DFT code, r²SCAN single point (18 atoms, 24 k-points, spin-polarised): 23 s on 4 vCPUs (AMD EPYC).", "Our DFT code, r²SCAN single point, 4 runs (18 atoms): from 7 s (80 k-points, light settings) to 42 s (240 k-points) on 16 vCPUs (Intel Xeon), summing to 85 s.", "Our DFT code, r²SCAN relaxation (18 atoms, 96 k-points, 5 steps): 29 s on 16 vCPUs (Intel Xeon).", "Our DFT code, r²SCAN single point with band energies (18 atoms, 120 k-points, bands at 184 k-points): 37 s on 16 vCPUs (Intel Xeon).", "Our DFT code, r²SCAN single point with density of states (18 atoms, 48 k-points, 384-point k-mesh for the density of states): 35 s on 16 vCPUs (Intel Xeon).", "Our DFT code, r²SCAN+SOC single point with density of states (18 atoms, 48 k-points, 384-point k-mesh for the density of states): 92 s on 16 vCPUs (AMD EPYC).", "Together these used 76 vCPU-minutes."]}}